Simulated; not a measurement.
{"formula": "LaTeF", "space_group": "P-6m2", "property": "orbital make-up of the electronic states", "method": {"name": "r²SCAN, with Löwdin's projections of the states", "program": "our DFT code", "known_error": "In our tests on 61 crystals, our DFT code and VASP agreed within 0.05 eV on a centre and 1 point on a share nine times in ten, but another choice of orbitals often changes a share by 10 to 60% of itself, and typically moves a centre by 0.1 eV, or by 0.3 for an early metal's d and 0.7 for a metal's p."}, "notes": ["Our DFT code projects the states on free atoms' orbitals, made orthogonal by Löwdin's method, and our own script averages over energy, so counts and shares are approximate.", "A shell's centre is the mean energy of the middle 80% of its filled states, over all its element's atoms, and its marks are the means around their 10% and 90% points. Its count includes its share of the bonds, so a formally empty shell has one too.", "What a shell has below the lowest energy that is counted, as in the 2s bands of N, O and F, is left out, so its count can be short.", "Energies are from the valence-band top, and states are counted down to −12 eV, or −17 for Te 5s. A shell may have gaps between its marks, so its centre is a mean and needn't be a level. Weight in a distant band can pull a mark far out, and the centre too.", "The shares of the highest filled and the lowest empty state are means over any states that are degenerate with them. Those within 0.3 eV can differ, since a flatter band nearby can outweigh that state.", "The rest of the states lies in shells that aren't named, such as most elements' outer s, or in no orbital, as between the atoms. Most metals' empty p shells aren't projected on, so their neighbours' counts and shares take in part of that weight.", "The d shell of La is wide enough to take in part of the neighbours' states, so its weight in the filled states can be too high.", "The f shell of La is empty in the free atom, so its count is mixed in from other states, and its weight in the filled states depends much on the projection.", "r²SCAN puts the empty f levels of La too low, so their share of the lowest empty states can be too high.", "These states are calculated without spin–orbit coupling, which would split Te 5p.", "The remaining notes are on the crystal's structure and ground state.", "With spin–orbit coupling a gap in r²SCAN is usually too narrow, so it needn't be nearer the real one than the gap without."], "structure": {"cell": {"a": 4.307, "c": 4.554}, "sites": [["La", "1a", 0, 0, 0], ["Te", "1d", "1/3", "2/3", 0.5], ["F", "1e", "2/3", "1/3", 0]], "relaxed_in": "r²SCAN", "starting_structure": "a calculated one from the Alexandria database"}, "values": {"filled_shells": {"La 5d": {"electrons_per_atom": 1.5, "centre_eV": -3.43, "lower_mark_eV": -8.8, "upper_mark_eV": -1.0}, "La 4f": {"electrons_per_atom": 0.2, "centre_eV": -2.56, "lower_mark_eV": -6.2, "upper_mark_eV": -0.7}, "Te 5s": {"electrons_per_atom": 1.7, "centre_eV": -10.14, "lower_mark_eV": -10.4, "upper_mark_eV": -9.8}, "Te 5p": {"electrons_per_atom": 4.5, "centre_eV": -1.62, "lower_mark_eV": -2.6, "upper_mark_eV": -0.7}, "F 2p": {"electrons_per_atom": 5.5, "centre_eV": -5.82, "lower_mark_eV": -6.3, "upper_mark_eV": -5.0}}, "shares_within_0.3_eV_of_the_valence_band_top_percent": {"Te 5p": 81, "La 5d": 9, "F 2p": 5, "La 4f": 4, "the rest": 2}, "shares_within_0.3_eV_of_the_conduction_band_bottom_percent": {"La 5d": 67, "La 4f": 20, "Te 5p": 5, "the rest": 8}, "shares_of_the_highest_filled_state_percent": {"Te 5p": 82, "La 5d": 8, "F 2p": 6, "La 4f": 2, "the rest": 1}, "shares_of_the_lowest_empty_state_percent": {"La 5d": 76, "La 4f": 16, "the rest": 8}}, "ground_state": {"method": "r²SCAN", "program": "our DFT code", "energy_above_hull_meV_per_atom": 0, "magnetic_order": "none"}, "notes_on_the_results": {"notes": ["The remaining notes are on the crystal's structure and ground state.", "At its size, the gap in r²SCAN is typically 20 to 40% too narrow, by our tests, and can be under half the real one."]}, "run_times": {"this_property": ["Our DFT code, r²SCAN single point with density of states (3 atoms, 294 k-points, 2,700-point k-mesh for the density of states): 13 s on 4 vCPUs (AMD EPYC)."]}}